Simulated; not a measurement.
{"formula": "BaAl4O7", "space_group": "Pnma", "property": "surface energy and band edges", "of": {"face": "(0 1 1)", "termination": "O (out of BaO), with Ba (out of BaO) at 0.25 Å and O at 0.95 Å beneath it as cut"}, "method": {"name": "r²SCAN on a slab", "program": "dft"}, "notes": ["The cut isn't flat, but goes round some atoms.", "The slab is bare and stoichiometric. A learned potential (PET-OMat) chose its cut and starting positions, from which r²SCAN relaxed it, with its middle held.", "The remaining notes are on the crystal's structure and ground state.", "The gap in r²SCAN is typically 20 to 30% too narrow, by our tests."], "caution": "Some of these results are doubtful; see the notes after them.", "structure": {"cell": {"a": 10.263, "b": 12.891, "c": 4.898}, "sites": [["Ba", "4c", 0.1663, 0.25, 0.2266], ["Al", "8d", 0.0922, 0.6319, 0.2937], ["Al", "8d", 0.1569, 0.0016, 0.7997], ["O", "4c", 0.3384, 0.25, 0.7082], ["O", "8d", 0.0693, 0.1162, 0.8025], ["O", "8d", 0.1097, 0.6134, 0.6454], ["O", "8d", 0.1899, 0.5312, 0.1453]], "relaxed_in": "r²SCAN", "starting_structure": "a calculated one from the Materials Project", "slab": {"atoms": 240, "thickness_A": 22.9, "surface_cell": {"a": 10.26, "b": 13.79, "gamma": 90.0}}}, "values": {"surface_energy_J_per_m2": null, "ionisation_energy_eV": null, "electron_affinity_eV": null}, "ground_state": {"method": "r²SCAN", "program": "dft", "energy_above_hull_meV_per_atom": 40, "magnetic_order": "none"}, "notes_on_the_results": {"notes": ["More than 3.5 Å below the face, neighbouring atoms move 0.9 Å against each other as the slab relaxes, so it may no longer be a piece of this crystal. So its figures are unreliable, and none is given as a value.", "The cut breaks 5.7 Al–O (1.73 to 1.78 Å) and 2.8 Ba–O (2.95 Å) bonds per nm², besides 11.3 Ba–O (3.39 to 3.45 Å) contacts, for the two new faces together.", "The remaining notes are on the crystal's structure and ground state.", "The crystal's relaxation began in space group Pmc2_1 with 48 atoms in the primitive cell, and ended within 0.03 Å of the higher symmetry of space group Pnma.", "Another structure of this formula, one built by analogy with a form of SrAl₄O₇, in space group C2/c, lies 23 meV per atom below the crystal."], "on_the_method": {"known_error": "None applies, since it gives no value."}}, "run_times": {"this_property": ["The learned potential PET-OMat, first guess at the structure, which DFT may not use (48 atoms): 11 s on 4 vCPUs (Intel Xeon).", "The learned potential PET-OMat, screening and relaxations of candidate slabs, 4 runs: from 4.3 min (at most 128 atoms, 1 face) to 26 min (at most 200 atoms, 10 faces) on 16 vCPUs, summing to 53 min.", "r²SCAN relaxation in a fixed cell, 9 runs (cell with vacuum): from 73 s (48 atoms, 8 k-points, 6 steps) to 2.3 h (240 atoms, 4 k-points, 18 steps) on 16 vCPUs, summing to 3.8 h.", "r²SCAN single point, 11 runs: from 9 s (48 atoms, 30 k-points) to 14 min (240 atoms, 4 k-points, cell with vacuum) on 16 vCPUs, summing to 25 min.", "r²SCAN single point, 4 runs (48 atoms): from 26 s (20 k-points) to 32 s (24 k-points) on 4 vCPUs (AMD EPYC), summing to 1.9 min.", "r²SCAN single point with band energies, 4 runs (cell with vacuum): from 5.1 min (96 atoms, 10 k-points, bands at 18 k-points) to 19 min (240 atoms, 4 k-points, bands at 12 k-points) on 16 vCPUs (AMD EPYC), summing to 36 min.", "r²SCAN single point with band energies, 2 runs (48 atoms, bands at 1 k-point): 22 s (8 k-points) and 35 s (12 k-points) on 4 vCPUs (AMD EPYC).", "HSE06 single point with band energies (48 atoms, 8 k-points, bands at 1 k-point): 2.8 min on 32 vCPUs (Intel Xeon).", "HSE06 single point, 2 runs (48 atoms, cell with vacuum): 2.8 min (3 k-points) and 13 min (6 k-points) on 16 vCPUs.", "Together these used 97 vCPU-hours.", "These runs were for 5 cuts of its faces together."]}}